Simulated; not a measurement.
{"formula": "TaAgAu", "space_group": "P4/nmm", "property": "relaxed structure and formation energy", "method": {"name": "r²SCAN", "program": "our DFT code", "known_error": "On alloys and other crystals with few anions or none in our tests, it missed measured formation enthalpies by 0.05 eV per atom and volumes by 1.5% on average. Its competing phases and elements may have used any of our builds. Put on one zero, their energies agreed within 0.13 meV per atom in nine of ten, but about one magnetic run in fifty ended in another state."}, "notes": ["A learned potential took the relaxation's first steps, and DFT finished it. No distortion of lower symmetry was looked for, except any that an order of spins or orbitals brings, so the crystal may be unstable against one.", "The values with spin–orbit coupling rest on a further run, with no atom moved. All the others leave it out. In our tests on six compounds, our DFT code and VASP differed by 0.01 eV per atom on average in the coupling's effect on the formation energy.", "The hull is built from a list of measured and predicted phases of these elements, in the same method. Most of those were relaxed by a learned potential and then loosely by DFT, which in a few left the potential's cell as it was.", "In our tests the cohesive energies of 22 transition metals missed by 0.4 eV per atom on average, and a compound carries its elements' errors in proportion.", "The states at the Fermi level are averaged over about 0.1 eV.", "The formation energy is relative to bcc Ta, fcc Ag and fcc Au.", "Our list of phases has no other structure of this formula, so none was compared."], "values": {"formation_energy_eV_per_atom": -0.096, "energy_above_hull_meV_per_atom": 26, "cohesive_energy_eV_per_atom": 4.85, "band_gap_eV": 0.0, "states_at_fermi_level_per_eV_per_atom": 0.35, "unenhanced_sommerfeld_coefficient_mJ_per_K2_per_mol_of_atoms": 0.82, "density_g_per_cm3": 15.42, "volume_Å3_per_atom": 17.44, "magnetic_order": "none", "formation_energy_with_spin_orbit_eV_per_atom": -0.108, "band_gap_with_spin_orbit_eV": 0.0, "states_at_fermi_level_with_spin_orbit_per_eV_per_atom": 0.36, "dimensions_of_bonding": 3, "is_polar": false, "nearest_neighbours_Å": {"Ag–Ag": 2.86, "Au–Au": 2.86, "Ta–Ta": 2.86}, "neighbours": {"Ta": "8 Ta (4 at 2.86 and 4 at 3.00 Å) and 4 Au at 2.90 Å [cuboctahedron]", "Ag": "8 Ag (4 at 2.86 and 4 at 2.91 Å) and 4 Au at 2.95 Å [cuboctahedron]", "Au": "4 Au at 2.86 Å, 4 Ta at 2.90 Å and 4 Ag at 2.95 Å [cuboctahedron]"}, "lowest_mixture_of_other_formulas": [{"formula": "Ta3Au2", "space_group": "I4/mmm", "share_of_atoms": 0.556, "formation_energy_eV_per_atom": -0.172, "structure_is_by_analogy": true}, {"formula": "Ag3Au", "space_group": "Pm-3m", "share_of_atoms": 0.444, "formation_energy_eV_per_atom": -0.059, "structure_is_from": "the Materials Project"}], "energy_above_that_mixture_meV_per_atom": 26}, "structure": {"origin_choice": 2, "cell": {"a": 2.862, "c": 12.776}, "sites": [["Ta", "2c", 0.25, 0.25, 0.0869], ["Ag", "2c", 0.25, 0.25, 0.4179], ["Au", "2c", 0.25, 0.25, 0.7503]], "relaxed_in": "r²SCAN", "before_relaxation": {"source": "a calculated one from the Alexandria database", "space_group": "P4/nmm", "origin_choice": 2, "cell": {"a": 2.881, "c": 12.925}, "sites": [["Ta", "2c", 0.25, 0.25, 0.0859], ["Ag", "2c", 0.25, 0.25, 0.4171], ["Au", "2c", 0.25, 0.25, 0.7518]]}}, "notes_on_the_results": {"notes": ["No lower state came from starting with parallel spins. The first, coarse run had moments, which died in the relaxation."]}, "run_times": {"relaxation_and_ground_state": ["The learned potential PET-MAD, first guess at the structure, which DFT may not use (6 atoms): 11 s on 4 vCPUs (Intel Xeon).", "Our DFT code, r²SCAN single point, 5 runs (6 atoms): from 7 s (288 k-points, light settings) to 14 s (864 k-points) on 4 vCPUs (AMD EPYC), summing to 49 s.", "Our DFT code, r²SCAN relaxation, 2 runs (6 atoms, 324 k-points, spin-polarised, 5 steps): 19 to 21 s each on 4 vCPUs (AMD EPYC).", "Our DFT code, r²SCAN relaxation (6 atoms, 864 k-points, 4 steps): 5 s on 16 vCPUs (AMD EPYC).", "Our DFT code, r²SCAN single point with band energies (6 atoms, 392 k-points, bands at 213 k-points): 22 s on 4 vCPUs (AMD EPYC).", "Our DFT code, r²SCAN single point with density of states (6 atoms, 200 k-points, 1,600-point k-mesh for the density of states): 13 s on 4 vCPUs (AMD EPYC).", "Our DFT code, r²SCAN+SOC single point with density of states (6 atoms, 200 k-points, 1,600-point k-mesh for the density of states): 17 s on 16 vCPUs (AMD EPYC).", "Together these used 15 vCPU-minutes."]}}